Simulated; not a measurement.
{"formula": "CsNa2I3", "space_group": "Immm", "property": "electric field gradients and quadrupole couplings", "method": {"name": "r²SCAN+rVV10", "program": "dft", "known_error": "In our tests on 74 crystals, 83 quadrupole couplings of various elements lay typically 10% from the measured ones, and within 25% four times in five, though small ones can be far off."}, "notes": ["The gradients are for atoms at rest. Vzz is the tensor's principal value of largest size. A coupling is the size of eQVzz/h, for the isotope's tabulated quadrupole moment Q (Stone, IAEA, INDC(NDS)-0833, 2021). A site's number counts its element's sites in the structure's order.", "Spin–orbit coupling is left out, which can move the gradients at and beside I. In our tests it moved some heavy elements' by next to nothing, and Bi's in Bi₂Se₃ by over half.", "The remaining notes are on the crystal's structure and ground state.", "The gap of a halide in r²SCAN+rVV10 is typically 25 to 35% too narrow, by our tests.", "With spin–orbit coupling a gap in r²SCAN+rVV10 is usually too narrow, so it needn't be nearer the real one than the gap without."], "structure": {"cell": {"a": 4.824, "b": 6.341, "c": 16.285}, "sites": [["Cs", "2a", 0, 0, 0], ["Na", "4i", 0, 0, 0.3111], ["I", "2c", 0.5, 0.5, 0], ["I", "4j", 0.5, 0, 0.1909]], "relaxed_in": "r²SCAN+rVV10", "starting_structure": "a calculated one, made by putting other elements into a structure from the Materials Project or the Crystallography Open Database and relaxing it with the learned potential PET-OMat"}, "values": {"sites": {"Cs": {"Vzz_1e21_V_per_m2": -0.75, "asymmetry": 0.78, "isotope": "133Cs", "quadrupole_coupling_size_MHz": 0.063, "highest_NQR_line_MHz": 0.013}, "Na": {"Vzz_1e21_V_per_m2": 0.35, "asymmetry": 0.65, "isotope": "23Na", "quadrupole_coupling_size_MHz": 0.887, "highest_NQR_line_MHz": 0.474}, "I1": {"Vzz_1e21_V_per_m2": 7.63, "asymmetry": 0.13, "Vzz_axis": "along c (towards a neighbouring Na)", "isotope": "127I", "quadrupole_coupling_size_MHz": 127, "highest_NQR_line_MHz": 37.9}, "I2": {"Vzz_1e21_V_per_m2": -0.47, "asymmetry": 0.46, "Vzz_axis": "along c", "isotope": "127I", "quadrupole_coupling_size_MHz": 7.74, "highest_NQR_line_MHz": 2.24}}}, "ground_state": {"method": "r²SCAN+rVV10", "program": "dft", "energy_above_hull_meV_per_atom": 37, "magnetic_order": "none"}, "notes_on_the_results": {"notes": ["By Löwdin's projections, I1's p orbital along the axis of Vzz holds 1.86 electrons, and the two across it 1.85 each on average; I2's p orbital along the axis of Vzz holds 1.87 electrons, and the two across it 1.88 each on average. These counts move charge from anions to cations, so they compare only between sites with like neighbours, and to about 0.03 electron. In our tests an imbalance of under 0.2 electron followed the gradient poorly."]}, "run_times": {"this_property": ["r²SCAN+rVV10 single point with electric field gradients (6 atoms, 200 k-points): 23 s on 4 vCPUs (Intel Xeon).", "r²SCAN+rVV10 single point (6 atoms, 200 k-points): 25 s on 4 vCPUs (Intel Xeon).", "Together these used 3.2 vCPU-minutes."]}}